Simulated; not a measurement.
{"formula": "PuSi2", "space_group": "P6/mmm", "property": "altermagnetism and spin splitting", "method": {"name": "r²SCAN", "program": "dft", "known_error": "Its classing of a given order agreed with a second analysis for all 137 antiferromagnets in our tests, so it is as sure as the calculated order and structure."}, "notes": ["These values belong to the calculated collinear order, which may well not be the real one, and another order would have others.", "In the calculated order, spins are opposed in half of the Pu–Pu pairs at 4.02 Å and in 2/3 at 5.69 Å. The real crystal's pattern can be another.", "The values leave out spin–orbit coupling.", "The remaining notes are on the crystal's structure and ground state.", "A partly filled 5f shell has several states in r²SCAN, and a calculation can end in one that is up to 0.1 eV per atom above the lowest, with another gap and another ranking of the magnetic orders. In our tests, r²SCAN's volumes for metals with moments on plutonium ran from 6% too small to 10% too large.", "The moments on plutonium are the spins alone, without the orbital moment, which opposes the spin and is usually as large or larger. The real moments on plutonium, and their order, may be quite different, and in many such metals they vanish. With five 5f electrons plutonium's real moment is about 1 μB at most, and with six it is zero, so a larger spin here doesn't mean a larger real moment.", "DFT can miss strong correlation in the 5f bands of plutonium, so the real states at the Fermi level may be quite different.", "r²SCAN can give a metal moments that are too large, or that the real one lacks, and can choose the wrong order."], "caution": "The crystal's structure or ground state is in some doubt; see the notes after the results.", "structure": {"cell": {"a": 4.022, "c": 4.021}, "sites": [["Pu", "1a", 0, 0, 0], ["Si", "2d", "1/3", "2/3", 0.5]], "relaxed_in": "r²SCAN", "starting_structure": "a calculated one from the Materials Project"}, "values": {"is_altermagnet": false, "largest_spin_moment_within_a_sphere_μB": 4.96}, "ground_state": {"method": "r²SCAN", "program": "dft", "energy_above_hull_meV_per_atom": 0, "magnetic_order": "antiferromagnetic", "kind_of_order_is_decided_in_this_method": false}, "notes_on_the_results": {"notes": ["It isn't an altermagnet, since a translation takes one spin's atoms to the other's, which makes the two spins' bands the same at every k-point. None of the orders that were searched is one.", "The remaining notes are on the crystal's structure and ground state.", "In its magnetic order, a distortion strains the crystal by up to 0.3%, which is averaged out in the structure that is given.", "Spin–orbit coupling takes the ground state's density of states at the Fermi level from 0.42 to 0.52 per eV per atom.", "Its orders lie further apart than couplings of spins could put them, mostly by their fillings of the 5f orbitals, so the order is in doubt."]}}